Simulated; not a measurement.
{"formula": "Ba3La3ScSe8", "space_group": "R-3m", "property": "band gap", "method": {"name": "HSE06, without phonons or spin–orbit coupling", "program": "dft", "known_error": "In our tests HSE06 closed several narrow gaps, of up to 0.3 eV, and an optical one of 0.75 eV. A zero can also be false where the real crystal has a lower symmetry."}, "notes": ["The calculation keeps the crystal's symmetry, so it could miss a gap that needs orbitals or charges to order, or atoms to pair."], "structure": {"cell": {"a": 8.636, "c": 22.523}, "sites": [["Ba", "9d", 0.5, 0, 0.5], ["La", "9e", 0.5, 0, 0], ["Sc", "3a", 0, 0, 0], ["Se", "6c", 0, 0, 0.2568], ["Se", "18h", 0.1551, 0.8449, 0.0701]], "relaxed_in": "r²SCAN+rVV10", "starting_structure": "a calculated one from the Alexandria database"}, "values": {"band_gap_eV": 0.0}, "ground_state": {"method": "r²SCAN+rVV10", "program": "dft", "energy_above_hull_meV_per_atom": 65, "band_gap_eV": 0.0, "magnetic_order": "none"}, "notes_on_the_results": {"notes": ["The remaining notes are on the crystal's structure and ground state.", "The ground state's Fermi level lies about 0.8 eV above a gap of about 1.8 eV, with 2 electrons between them for every 15 atoms."]}, "run_times": {"this_property": ["HSE06 single point with band energies (15 atoms, 50 k-points, bands at 6 k-points): 49 s on 16 vCPUs (AMD EPYC)."]}}